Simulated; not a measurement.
{"material": "amorphous Sb₄₉Te₅₁", "family": "selector and phase-change alloys", "design": {"base": "Te", "second": "Sb", "second_percent": 49, "third": null, "third_percent": 0, "fourth": null, "fourth_percent": 0}, "nominal_atomic_percent": {"Sb": 49.0, "Te": 51.0}, "method": "One cell of this glass, which learned potentials quenched from the melt and DFT then relaxed. One cell's values scatter about the glass's. The melts were cooled under a load, which was chosen to bring six trial glasses near their measured densities. So fast a quench leaves more disorder than a real glass has, and the composition may really crystallise or unmix. VASP then calculated the cells in r²SCAN+rVV10 at one k-point, without spin. A cell counts as relaxed if no force is over 0.15 eV/Å. A learned potential proposes how the ions follow a strain or a field, and directions in which it slides are pinned. That can leave one cell's modulus a fifth too high. The moduli are Voigt's averages, an upper bound. Neighbours are counted within 0.4 Å of the sum of their covalent radii but not across four-membered rings, and their means are over the atoms. The mean bond length averages each kind of bond's median. The formation energy is from the elements' crystals and molecules, whose runs had their own cutoff and k-meshes, with no correction. The electrons' responses are plain r²SCAN's. The spectrum is of independent electrons on a finer mesh, with the empty bands raised by HSE06's shift. Tauc's line is fitted where α is 100,000 to 400,000 per cm. The index is at 1550 nm, from that spectrum alone. The index leaves out the defects' absorption, below the Tauc gap or under 0.25 eV in r²SCAN. A nearly gapless cell's index can be a fifth from the others'.", "check_against_measurements": {"summary": "Against measurements on chalcogenide films and glasses, this method's mean error, and its root-mean-square error in a change, were: density 3% low and 4% (32 cases, and 1 with no value); Young's modulus 14% low and 20% (32 cases); index 7% high and 11% (18 cases); dielectric constant κ 4% high and 24% (8 cases, and 2 with no value); Tauc gap 22% low and 29% (27 cases). Over amorphous materials of all sorts, they were 1% high and 2% for 50 bond lengths, and 1% high and 13% for 53 coordination numbers. Between like materials the Tauc gap did no better than predicting no change. There were too few cases to judge dielectric constant κ. No formation energy or thermal conductivity was compared.", "properties": {"density": {"bar": "met", "least_change_taken_as_resolved": "10%"}, "Young's modulus": {"bar": "missed, with an error in a change of 20%, against a bar of 13% and 44% for predicting no change", "least_change_taken_as_resolved": "22%"}, "refractive index": {"bar": "missed, with an error in a change of 11%, against a bar of 3.5% and 22% for predicting no change", "least_change_taken_as_resolved": "13%"}, "mean bond length": {"bar": "missed, with an error in a change of 2.7% among films, against a bar of 2% and 22% for predicting no change", "least_change_taken_as_resolved": "4%"}, "mean coordination number": {"bar": "missed, with an error in a change of 13% (15% among films), against a bar of 10% and 69% for predicting no change", "least_change_taken_as_resolved": "17%"}}, "failed": {"Tauc gap, between like materials": "an error in a change of 29%, against a bar of 9% and 24% for predicting no change"}}, "atoms_in_the_cell": {"Sb": 48, "Te": 50}, "density_g_per_cm3": 5.998, "youngs_modulus_gpa": 27.431, "mean_coordination": 2.776, "mean_bond_length_angstrom": 2.931, "formation_energy_ev_per_atom": 0.015, "bulk_modulus_gpa": 23.043, "shear_modulus_gpa": 10.537, "failures": [], "structure_from_the_learned_potential": {"cubic_cell_side_angstrom": 14.802, "positions_angstrom": {"Sb": [[13.19, 7.312, 11.844], [10.877, 6.172, 0.53], [13.293, 13.643, 9.74], [14.646, 0.447, 5.358], [10.266, 10.369, 14.192], [3.976, 0.154, 1.649], [3.836, 12.943, 4.074], [5.095, 2.499, 11.538], [5.059, 11.845, 13.991], [8.642, 0.763, 3.515], [6.157, 14.105, 9.134], [7.954, 6.428, 7.231], [14.529, 0.066, 13.507], [14.089, 9.792, 10.631], [3.386, 6.606, 10.34], [2.285, 10.987, 2.204], [6.751, 2.774, 0.462], [8.952, 1.332, 7.655], [12.225, 0.484, 11.862], [0.207, 5.531, 0.899], [4.626, 0.377, 5.793], [2.521, 1.994, 10.163], [9.232, 11.463, 9.37], [0.747, 11.049, 12.912], [13.027, 4.026, 6.849], [13.209, 5.821, 3.218], [9.677, 11.744, 6.448], [8.991, 8.501, 9.507], [6.682, 4.144, 5.743], [4.143, 10.631, 6.011], [10.458, 8.375, 11.961], [13.346, 2.945, 10.864], [6.515, 11.933, 3.285], [3.583, 8.109, 13.884], [5.225, 7.43, 3.545], [11.578, 7.04, 8.433], [7.909, 14.137, 12.837], [8.119, 4.743, 9.636], [9.74, 9.225, 3.741], [2.998, 3.938, 3.751], [13.463, 1.51, 1.059], [14.292, 11.731, 2.906], [6.579, 5.669, 0.447], [11.283, 14.262, 3.624], [6.428, 2.67, 8.398], [6.355, 8.815, 10.595], [14.423, 8.854, 5.919], [10.512, 1.916, 14.168]], "Te": [[5.664, 5.643, 11.792], [5.455, 2.417, 3.295], [12.959, 4.159, 14.289], [7.539, 13.673, 5.805], [11.088, 6.022, 5.839], [1.011, 13.247, 10.928], [1.116, 2.872, 1.501], [3.604, 10.236, 11.902], [12.8, 8.185, 14.605], [12.237, 9.674, 7.621], [4.17, 5.785, 5.703], [12.731, 2.246, 4.356], [9.379, 2.86, 5.266], [5.025, 14.294, 11.696], [11.856, 11.434, 11.325], [0.532, 14.435, 2.714], [14.353, 1.573, 8.587], [10.619, 3.318, 8.967], [7.873, 11.118, 12.727], [3.89, 5.847, 1.39], [2.502, 13.066, 14.727], [1.407, 8.28, 8.343], [10.212, 14.017, 0.006], [5.463, 7.628, 8.115], [14.131, 5.865, 8.946], [2.234, 2.071, 5.866], [0.053, 11.656, 5.743], [5.321, 9.973, 1.321], [1.273, 8.972, 0.482], [2.678, 4.415, 8.712], [3.448, 14.017, 8.075], [7.11, 9.571, 5.033], [8.11, 2.431, 12.616], [11.492, 13.908, 6.444], [1.0, 2.858, 12.364], [4.047, 2.424, 14.204], [2.547, 8.944, 4.395], [13.475, 12.327, 14.522], [9.175, 14.369, 10.246], [1.619, 6.425, 12.612], [9.449, 5.882, 12.894], [2.504, 10.846, 8.33], [9.676, 3.071, 1.808], [6.548, 14.057, 0.961], [8.896, 8.455, 1.102], [6.374, 11.232, 8.828], [7.656, 5.842, 3.147], [0.332, 5.428, 5.215], [13.088, 8.689, 3.178], [9.928, 11.782, 2.548]]}}, "structure_relaxed_by_dft": {"cubic_cell_side_angstrom": 15.014, "positions_angstrom": {"Sb": [[13.58, 7.358, 11.959], [11.106, 6.167, 0.379], [13.498, 13.742, 9.904], [14.945, 0.348, 5.349], [10.486, 10.443, 14.264], [3.969, 0.293, 1.633], [3.757, 13.347, 3.814], [5.27, 2.42, 11.798], [5.176, 12.112, 14.32], [8.878, 0.704, 3.467], [6.26, 14.356, 9.33], [8.045, 6.407, 7.594], [14.857, 0.141, 13.663], [14.416, 9.932, 10.865], [3.519, 6.561, 10.289], [2.295, 11.199, 2.089], [6.781, 2.908, 0.698], [9.048, 1.287, 7.56], [12.44, 0.346, 12.07], [0.122, 5.803, 0.672], [4.457, 0.325, 5.823], [2.775, 1.966, 10.302], [9.409, 11.785, 9.562], [0.894, 11.317, 13.034], [13.148, 3.74, 7.019], [13.448, 5.946, 3.196], [9.575, 11.954, 6.579], [9.187, 8.702, 9.638], [6.75, 4.411, 5.668], [3.073, 11.344, 6.211], [10.777, 8.446, 12.039], [13.507, 2.776, 10.873], [6.39, 12.045, 3.473], [3.558, 8.158, 14.024], [5.066, 8.07, 3.822], [11.676, 6.922, 8.434], [8.042, 14.368, 13.115], [7.936, 4.468, 9.768], [10.43, 9.2, 3.697], [2.903, 4.309, 3.807], [13.745, 1.778, 0.912], [14.527, 12.197, 2.562], [6.536, 5.85, 0.915], [11.51, 14.321, 3.731], [6.416, 2.536, 8.178], [6.667, 9.056, 10.908], [14.632, 9.045, 6.239], [10.712, 1.843, 14.494]], "Te": [[5.838, 5.398, 11.618], [5.519, 2.557, 3.338], [13.206, 4.258, 14.218], [7.625, 13.99, 5.929], [11.48, 5.907, 5.804], [1.063, 13.473, 11.02], [1.173, 3.195, 1.394], [3.659, 10.339, 12.157], [13.075, 8.185, 14.715], [12.267, 9.618, 7.773], [4.23, 6.049, 5.839], [12.885, 2.121, 4.546], [9.395, 2.89, 5.221], [5.078, 14.331, 11.885], [12.165, 11.564, 11.573], [0.579, 14.87, 2.601], [14.674, 1.413, 8.679], [10.952, 3.256, 8.901], [8.041, 11.239, 13.026], [3.784, 6.143, 1.569], [2.631, 13.414, 14.825], [1.267, 8.146, 8.603], [10.204, 14.188, 0.174], [5.691, 7.857, 8.374], [14.231, 5.872, 9.061], [2.141, 2.097, 5.844], [0.208, 11.806, 6.443], [5.528, 10.113, 1.406], [1.233, 9.158, 0.287], [2.744, 4.337, 8.752], [3.509, 13.921, 8.048], [6.263, 10.081, 5.569], [8.399, 2.374, 12.91], [11.648, 13.834, 6.531], [1.053, 2.74, 12.41], [4.196, 2.783, 14.355], [2.309, 9.186, 4.296], [13.658, 12.466, 14.865], [9.16, 14.641, 10.346], [1.758, 6.316, 12.726], [9.559, 6.073, 13.041], [3.18, 10.237, 8.806], [9.891, 3.062, 1.912], [6.534, 14.344, 0.896], [9.253, 8.532, 1.16], [6.58, 11.403, 9.116], [7.707, 6.292, 3.454], [0.493, 5.676, 5.04], [13.236, 8.883, 3.211], [10.034, 11.864, 2.834]]}}, "run_times": ["melt and quench on a learned NEP in LAMMPS, and an anneal on PET-MAD-S 1.6, 6 runs (98 to 102 atoms): 730 to 1,007 s each on 4 vCPUs (Intel Xeon).", "r²SCAN+rVV10 relaxation in VASP, 6 runs (98 to 102 atoms): 833 to 2,689 s each on 16 vCPUs (AMD EPYC).", "r²SCAN response to a field in VASP, 2 runs (98 to 102 atoms): 4,361 to 5,492 s each on 16 vCPUs (AMD EPYC, Intel Xeon).", "r²SCAN+rVV10 force constants in VASP, 2 runs (98 to 102 atoms): 529 to 730 s each on 16 vCPUs (Intel Xeon).", "r²SCAN+rVV10 elastic constants in VASP, 6 runs (98 to 102 atoms): 1,112 to 2,237 s each on 16 vCPUs (AMD EPYC, Intel Xeon).", "HSE06 levels in VASP, 4 runs (98 to 102 atoms): 227 to 250 s each on 16 vCPUs (AMD EPYC, Intel Xeon).", "r²SCAN optical spectrum in VASP, 4 runs (98 to 102 atoms): 512 to 1,030 s each on 16 vCPUs (AMD EPYC, Intel Xeon).", "r²SCAN response to a field in VASP, with no result, 2 runs: 115 to 117 s each on 16 vCPUs (AMD EPYC)."]}